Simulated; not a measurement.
{"formula": "Cu2CdGeSe4", "space_group": "I-42m", "property": "point defect", "of": {"defect": "Cd vacancy"}, "method": {"name": "HSE06 supercell at one k-point, with the atoms held where r²SCAN left them after a search in PBEsol, and corrected for its size", "program": "VASP 6.6.1, with our DFT code for the band gap and the permittivities, our DFT code for the step to the valence-band top, and pydefect 0.10.1 for the correction", "known_error": "This sort of defect wasn't checked systematically, but donors' levels deeper than 0.1 eV were 0.3 eV from measured ones on average, and anion vacancies' 0.5 eV. Any check of this hybrid's levels against measurement, here or in the notes, used r²SCAN's step from the supercell's highest filled level to the valence-band top. None was repeated with the hybrid's own step, which is used here. That step is calculated in our DFT code, and is taken to be the same in VASP."}, "notes": ["At a charge of 0 or above, the vacancy's holes can bond the anions around it in many ways. So further starting structures brought those anions together, or moved one towards the empty site. The most promising new structures, if any, were also relaxed in r²SCAN, and count where it finds them clearly lower. A still lower one isn't ruled out.", "The remaining notes are on the crystal's structure and ground state.", "r²SCAN puts Cu's and Ag's filled d levels too high, so such a compound's gap is typically 0.6 to 1.1 eV too narrow, and can close."], "caution": "Some of these results are doubtful; see the notes after them.", "values": {"host_band_gap_eV": 0.85, "stable_charges": [0, -1, -2], "further_charges_may_be_stable": true, "transition_levels": [{"charges": "0/-1", "above_valence_band_eV": null, "below_conduction_band_eV": null}, {"charges": "-1/-2", "above_valence_band_eV": null, "below_conduction_band_eV": null}]}, "structure": {"cell": {"a": 5.773, "c": 11.081}, "sites": [["Cu", "4d", 0, 0.5, 0.25], ["Cd", "2a", 0, 0, 0], ["Ge", "2b", 0, 0, 0.5], ["Se", "8i", 0.2307, 0.2307, 0.3648]], "relaxed_in": "r²SCAN", "starting_structure": "a calculated one from the Materials Project"}, "ground_state": {"method": "r²SCAN", "program": "our DFT code", "energy_above_hull_meV_per_atom": 3, "magnetic_order": "none"}, "notes_on_the_results": {"notes": ["Charges from +2 to −2 were calculated, in a supercell of 48 atoms whose images lie 10.7 Å apart. There, at one mean-value k-point, away from Γ, VASP relaxed ten defect structures with PBEsol, and then, with r²SCAN, the best at each charge that the defect held. A relaxation stops, often at its first step in the second functional, once it is predicted to gain under 4 meV more in the first or 8 meV in the second, and that gain is counted. One that runs out of steps may have up to 50 meV left. The size correction (after Kumagai and Oba) uses a static permittivity of 13.2 to 13.5 by axis, from our DFT code's perturbation theory with r²SCAN. That functional gives this crystal a direct gap of only 0.16 eV, so the permittivity is a rough one, from a coarse k-mesh that avoids the points of high symmetry.", "VASP then ran HSE06 on two of the defect's structures and on the perfect cell, with the atoms held. Those are the states that were stable in r²SCAN or might become so, and the hybrid hasn't tested any other charge. The valence-band top is the perfect cell's highest level, moved by HSE06's own step from its k-point to the true top, and the gap of 0.8 eV is HSE06's by our DFT code. The step from the perfect cell's highest filled level to the valence-band top is 0.19 eV, by two HSE06 runs in our DFT code on r²SCAN's structures: the perfect supercell at its one k-point, and the crystal's own cell on a k-mesh. Having only one k-point shifts that level, usually downwards through the exact exchange, and counting the step from it cancels that error.", "A carrier is widely spread in the hybrid. In so small a cell its exchange with itself and the size correction then make its level too deep, so that isn't settled. In our tests such acceptors came out 0.15 to 0.35 eV deeper than measured.", "As the Fermi level rises through the gap, the defect's charge goes from 0 to −1, then −2. (0/−1) isn't settled: at a charge of 0, a further hole may well be held like the one before it, but this method can't show by how much. (−1/−2) isn't settled, and came out 0.38 eV above the valence-band top and 0.47 eV below the conduction-band bottom. It isn't known whether the defect can turn positive.", "Counting from the valence-band top, the study from r²SCAN's energies, in the same gap, has (0/−1) shallow, about 0.05 eV from the valence-band top by a hydrogen-like model; (−1/−2) shallow, about 0.2 eV from the valence-band top by a hydrogen-like model.", "At a charge of −2, its 4 nearest Se (at first 2.66 Å away) move about 0.2 Å inwards. At a charge of −1, with one unpaired electron, its 4 nearest Se (at first 2.66 Å away) move about 0.2 Å inwards.", "At a charge of −1 a carrier has a wide orbital, which in so small a cell gains up to 0.12 eV too much by exchange with itself, so it may be bound that much less.", "The study in r²SCAN has these doubts, which the hybrid hasn't tested. With the Fermi level at the conduction-band bottom, Cu on Cd's site and a distant vacancy of Cu together cost 0.5 eV less, so there this vacancy may turn into such a pair.", "The remaining notes are on the crystal's structure and ground state.", "An estimate puts this formula's other structure higher. It rests on a stored DFT result in our DFT code's r²SCAN+rVV10, shifted by a fit to the scale of our DFT code's r²SCAN. Only the shift depends on a structure that a learned potential relaxed."]}, "run_times": {"this_property": ["Our DFT code, r²SCAN single point (8 atoms, 75 k-points): 8 s on 4 vCPUs (AMD EPYC).", "Our DFT code, HSE06 single point with band energies, 2 runs (8 atoms, 75 k-points): 41 s (bands at 1 k-point) and 57 s (bands at 3 k-points) on 16 vCPUs (AMD EPYC).", "Our DFT code, HSE06 single point (8 atoms, 75 k-points): 34 s on 16 vCPUs (AMD EPYC).", "Our DFT code, r²SCAN single point with band energies (8 atoms, 5×5×5 k-mesh, bands at 4 k-points): 15 s on 4 vCPUs (AMD EPYC).", "Our DFT code, r²SCAN DFPT permittivity and Born charges with their ground state (8 atoms, 75 k-points): 18 min on 4 vCPUs (AMD EPYC).", "Our DFT code, r²SCAN DFPT Γ-point phonons with their ground state (8 atoms, 75 k-points): 13 min on 16 vCPUs (AMD EPYC).", "pydefect, finite-size charge corrections, 7 runs: 2 to 4 s each on 4 vCPUs (AMD EPYC), summing to 16 s.", "Our DFT code, HSE06 single point of the perfect supercell for the step to the valence-band top (48 atoms, 1 k-point): 25 s on 16 vCPUs (Intel Xeon).", "Our DFT code, HSE06 single point with band edges for the step to the valence-band top (8 atoms, 125 k-points): 22 s on 16 vCPUs (Intel Xeon).", "Its runs, timed or not, include those on the perfect crystal, and the semilocal search for the defect's structures."]}}